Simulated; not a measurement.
{"property": "how strain changes a point defect's energies", "host": "C11b MoSi2", "formula": "MoSi2", "defect": "vanadium on a site of Mo", "symbol": "V_Mo", "method": "Plane-wave PAW DFT, in a supercell of 108 sites with 6×6×4 k-points, Methfessel–Paxton smearing of 0.2 eV and the defect's own symmetry, at 0 K and without vibrations, dispersion or spin–orbit coupling. It started on that site and was rattled and relaxed, and no other site was searched. PBEsol relaxed the atoms to 0.005 eV/Å without strain, and to 0.01 at each strain of the series. r²SCAN and RPBE each moved the atoms again, without strain. Each method has its own lattice and elastic constants, and its cutoff's middle is 390 eV in PBEsol, 450 eV in r²SCAN and 390 eV in RPBE. Each relaxed cell was searched for lower electronic states of that symmetry. A strained one starts from the unstrained structure and magnetic order, so another form may come lower under strain. Dipoles come from the stress less the perfect supercell's, averaged over the defect's own symmetry.", "known_error": "On about 4×4×4 k-points the main method (PBEsol, or RPBE in Fe, Co and Ni) missed 63 measured volumes of solutes and vacancies in elemental metals by just over 25% of their mean size on average, with every clear sign right, which narrowly fails a mark that was set beforehand. It was worst in iron and for both vacancies that were checked, whose contractions came out about twice the measured ones. No compound was checked. The series' departures from straight lines depend on the k-mesh, and are unsure.", "definitions": "Strain and stress are positive in tension. The conventional cell's a lies along x and its b in the plane of x and y, and tensors are listed as xx, yy, zz, yz, xz and xy. The elastic dipole is minus the formation energy's slope in the strain, with the atoms' chemical potentials fixed. The relaxation volume is that energy's slope in the pressure, where 1 Å³ is 6.24 meV/GPa. It's the crystal's change of volume at a fixed number of sites. An atom's listed neighbours are only its nearest, and may leave out bonds that are over about a tenth longer. Under biaxial strain the crystal is a film on the named plane with a free face, and under uniaxial stress a bar along the named direction with free sides, both by linear elasticity.", "notes": ["In this host the slopes under biaxial strain or uniaxial stress may depend on the k-mesh. In three of eight repeats on a finer k-mesh in non-cubic metals, a single defect's slope under biaxial strain or uniaxial stress moved by 12 to 17%, while its volume held."], "host_crystal": {"space_group": "I4/mmm", "a_b_c_Å": {"PBEsol": [3.19, 3.19, 7.82], "r²SCAN": [3.202, 3.202, 7.818], "RPBE": [3.231, 3.231, 7.904]}, "volume_per_atom_Å3": {"PBEsol": 13.27, "r²SCAN": 13.36, "RPBE": 13.75}, "bulk_modulus_GPa": {"PBEsol": 219, "r²SCAN": 218, "RPBE": 198}, "elastic_constants_in_PBEsol_GPa": {"C11": 416, "C12": 121, "C13": 95, "C33": 523, "C44": 206, "C66": 201}}, "structure_in_PBEsol": {"point_group_within_0.04_Å": "4/mmm", "in_words": "One V has 10 Si at 2.56 to 2.58 Å, and lies on a site of Mo, which in the perfect crystal has 10 neighbours at a mean 2.60 Å.", "nearest_atoms_Å": ["V 0.00 0.00 0.00", "Si 1.57 -1.57 -1.27", "Si 1.57 -1.57 1.27", "Si -1.57 1.57 -1.27", "Si -1.57 1.57 1.27", "Si -1.57 -1.57 -1.27", "Si -1.57 -1.57 1.27", "Si 1.57 1.57 -1.27", "Si 1.57 1.57 1.27", "Si 0.00 0.00 2.58", "Si 0.00 0.00 -2.58"]}, "Bader_charges_and_volumes_in_PBEsol": "V +0.70 e and 10.2 Å³; the perfect host's Mo +0.04 e and 14.7 Å³; the perfect host's Si -0.02 e and 12.6 Å³", "elastic_dipole_eV": {"PBEsol": [-4.3, -4.3, -1.0, 0.0, 0.0, 0.0], "r²SCAN": [-4.8, -4.8, -0.8, 0.0, 0.0, 0.0], "RPBE": [-3.8, -3.8, -0.5, 0.0, 0.0, 0.0]}, "relaxation_volume_Å3": {"PBEsol": -2.5, "r²SCAN": -2.7, "RPBE": -2.3}, "slopes_of_the_formation_energy": {"meV_per_%_of_biaxial_strain": {"(0 0 1)": {"PBEsol": 83, "r²SCAN": 93, "RPBE": 75}}, "meV_per_%_of_strain_under_uniaxial_stress": {"[1 0 0]": {"PBEsol": 31, "r²SCAN": 35, "RPBE": 28}}}, "agreement_of_the_methods": "Each of the defect's volumes and slopes has 3 methods. Of the 3 that aren't close to zero, they agree on every sign, and their range is a median 19% of the largest size.", "series_in_PBEsol": {"hydrostatic_pressure": {"volume_change_%": [-1.5, 0.0, 1.5], "pressure_GPa": [3.39, 0.0, -3.16], "defect": {"change_in_formation_energy_meV": [-53, 0, 48], "mean_distance_from_V_to_its_10_nearest_Si_Å": [2.55, 2.563, 2.576]}}, "biaxial_strain_on_(0 0 1)": {"strain_%": [-2.0, -1.0, 0.0, 1.0, 2.0], "stress_GPa": [-10.84, -5.22, 0.0, 4.82, 9.27], "volume_change_per_unit_strain": 1.64, "defect": {"change_in_formation_energy_meV": [-177, -86, 0, 79, 149], "mean_distance_from_V_to_its_10_nearest_Si_Å": [2.539, 2.551, 2.563, 2.576, 2.589]}}, "uniaxial_stress_along_[1 0 0]": {"strain_%": [-1.0, 0.0, 1.0], "stress_GPa": [-3.78, 0.0, 3.65], "volume_change_per_unit_strain": 0.61, "defect": {"change_in_formation_energy_meV": [-34, 0, 26], "mean_distance_from_V_to_its_10_nearest_Si_Å": [2.559, 2.563, 2.568]}}}, "run_times": ["PBEsol relaxation, in the DFT code (108 atoms): 37 s on 32 vCPUs (AMD EPYC).", "PBEsol relaxation and search for lower states of the perfect supercell, in the DFT code (108 atoms): 67 s on 32 vCPUs (AMD EPYC).", "PBEsol relaxation and search for lower states, in the DFT code (108 atoms): 85 s on 32 vCPUs (AMD EPYC).", "PBEsol relaxations and searches for lower states under strain of the perfect supercell, in the DFT code, 3 runs (108 atoms): 133 to 243 s each on 32 vCPUs (AMD EPYC).", "PBEsol relaxations and searches for lower states under strain, in the DFT code, 3 runs (108 atoms): 202 to 450 s each on 32 vCPUs (AMD EPYC, Intel Xeon).", "r²SCAN relaxation and search for lower states of the perfect supercell, in the DFT code (108 atoms): 162 s on 32 vCPUs (AMD EPYC).", "r²SCAN relaxation and search for lower states, in the DFT code (108 atoms): 236 s on 32 vCPUs (Intel Xeon).", "RPBE relaxation and search for lower states of the perfect supercell, in the DFT code (108 atoms): 75 s on 32 vCPUs (AMD EPYC).", "RPBE relaxation and search for lower states, in the DFT code (108 atoms): 110 s on 32 vCPUs (Intel Xeon)."]}